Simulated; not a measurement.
{"formula": "LiScP2O7", "space_group": "P2_1", "property": "Seebeck coefficient against doping and temperature", "of": {"carriers": "holes"}, "method": {"name": "Boltzmann equation at a constant relaxation time, on HSE06's bands with spin–orbit coupling, as our own script fitted them to its levels and r²SCAN's", "program": "The DFT code and BoltzTraP2 26.3.1", "known_error": "In our only tests with gaps over 1 eV in r²SCAN, on three oxides and TiCoSb, whose gaps reach 2.2 eV, it fell short of all 14 measured coefficients, typically by a third. Our checks add no k-points between the lines that a note describes, so a value can occasionally be off by several times what they show, above all where many bands cross near an edge, as in a supercell."}, "notes": ["Each mass is that of one parabolic band with as many holes and the same conductivity or Seebeck coefficient.", "The values without an axis are for grains of all orientations side by side. In so low a symmetry the axes are the conductivity's principal ones, which are found anew at each doping and temperature.", "While one sign of carrier conducts, the coefficient depends on how the relaxation time changes with energy, and not on its length. The second set of values has scattering in proportion to the density of states, which in doped crystals missed measurements by more, nearly always falling short, and sometimes had the wrong sign.", "Doping only moves the Fermi level in the static crystal's bands, which is crude at 10²¹ per cm³. Phonon drag and polarons are left out, and whether the crystal can be so doped or so heated isn't calculated.", "The remaining notes are on the crystal's structure and ground state.", "The gap in r²SCAN is typically 20 to 30% too narrow, by our tests."], "caution": "Some of these results are doubtful; see the notes after them.", "values": {"net_doping_per_cm3": [1e+18, 1e+19, 1e+20, 1e+21], "seebeck_coefficient_microvolt_per_K": {"300 K": [784, 586, 388, 190], "600 K": [814, 616, 417, 215], "900 K": [826, 628, 429, 227]}, "seebeck_coefficient_with_scattering_by_density_of_states_microvolt_per_K": {"300 K": [766, 568, 371, 187], "600 K": [814, 615, 417, 216], "900 K": [826, 628, 429, 227]}, "seebeck_coefficient_by_axis_microvolt_per_K": {"best conducting": {"300 K": [790, 592, 393, 193], "600 K": [814, 615, 416, 213], "900 K": [821, 623, 424, 221]}, "second": {"300 K": [756, 558, 360, 170], "600 K": [811, 613, 415, 216], "900 K": [838, 640, 441, 242]}, "third": {"300 K": [761, 562, 365, 175], "600 K": [null, null, null, null], "900 K": [null, null, null, null]}}, "conductivity_over_relaxation_time_1e18_per_ohm_m_s": {"300 K": [0.0035, 0.035, 0.35, 3.3], "600 K": [0.0027, 0.027, 0.27, 2.6], "900 K": [0.0021, 0.021, 0.21, 2.0]}, "conductivity_over_relaxation_time_by_axis_1e18_per_ohm_m_s": {"best conducting": {"300 K": [0.0085, 0.085, 0.85, 8.4], "600 K": [0.0068, 0.068, 0.68, 6.5], "900 K": [0.0052, 0.052, 0.52, 4.9]}, "second": {"300 K": [0.0011, 0.011, 0.11, 0.95], "600 K": [0.00078, 0.0078, 0.077, 0.72], "900 K": [0.00062, 0.0062, 0.061, 0.58]}, "third": {"300 K": [0.00085, 0.0084, 0.083, 0.73], "600 K": [null, null, null, null], "900 K": [null, null, null, null]}}, "fermi_level_below_the_valence_band_top_eV": {"300 K": [-0.18, -0.12, -0.06, 0.01], "600 K": [-0.4, -0.28, -0.16, -0.03], "900 K": [-0.64, -0.46, -0.28, -0.09]}, "conductivity_mass_in_electron_masses": {"300 K": [8.1, 8.1, 8.1, 8.4], "600 K": [10, 10, 10, 11], "900 K": [13, 13, 13, 14]}, "seebeck_mass_in_electron_masses": {"300 K": [9.5, 9.5, 9.4, 8.8], "600 K": [6.0, 6.0, 6.0, 5.5], "900 K": [4.4, 4.4, 4.4, 4.0]}, "highest_power_factor_over_relaxation_time_1e10_W_per_m_K2_s": {"300 K": 12, "600 K": 12, "900 K": 10}, "doping_at_that_power_factor_per_cm3": {"300 K": 1e+21, "600 K": 1e+21, "900 K": 1e+21}, "seebeck_coefficient_at_that_power_factor_microvolt_per_K": {"300 K": 190, "600 K": 215, "900 K": 227}, "gap_of_these_bands_eV": 7.05}, "structure": {"cell": {"a": 4.942, "b": 8.392, "c": 7.066, "beta": 109.56}, "sites": [["Li", "2a", 0.1831, 0, 0.1604], ["Sc", "2a", 0.2142, 0.3543, 0.2321], ["P", "2a", 0.2086, 0.0684, 0.5782], ["P", "2a", 0.4044, 0.676, 0.0325], ["O", "2a", 0.0523, 0.5301, 0.3657], ["O", "2a", 0.1377, 0.1522, 0.3765], ["O", "2a", 0.2025, 0.8185, 0.992], ["O", "2a", 0.2419, 0.5192, 0.0145], ["O", "2a", 0.3988, 0.1974, 0.7364], ["O", "2a", 0.3914, 0.9221, 0.5838], ["O", "2a", 0.3966, 0.1762, 0.0912]], "relaxed_in": "r²SCAN", "starting_structure": "a measured one from the Crystallography Open Database"}, "ground_state": {"method": "r²SCAN", "program": "dft", "energy_above_hull_meV_per_atom": 0, "magnetic_order": "none"}, "notes_on_the_results": {"notes": ["The holes are so heavy that they may hop rather than move in bands, which the calculation assumes.", "The bands are r²SCAN's, corrected by a fit to HSE06's own levels at 37 k-points. Near the edges the fit misses a point that is left out of it by about 2 meV, on average.", "The bands have a gap of 7.05 eV.", "Within 0.3 eV of their top, the valence bands have maxima at the zone-boundary point k = (0, 0, 0.5) (one valley), at the zone-boundary point k = (0, 0.5, 0.5) (one valley, 0.03 eV lower) and at the zone-boundary point k = (0.5, 0, 0) (one valley, 0.22 eV lower). Here k is in the reciprocal axes of the conventional cell. Valleys with a barrier of under 15 meV between them count as one. Where two bands cross, the interpolation can make the crossing look like a valley.", "The sums count the calculated bands' states within 1.2 eV of the band edges, with BoltzTraP2's limit on the Fermi function's argument (fd._FD_XMAX) set to 60. For the second set, our script finds the mean squared velocity at each energy in bins of 0.005 meV, on up to eight randomly shifted k-meshes.", "BoltzTraP2 interpolated the bands from 238 k-points that symmetry leaves distinct, and misses further points near the edges by about 1 meV. The crystal's lattice planes lie up to 8.4 Å apart, so each k-point near a band edge was put on a line of 12 across the zone, at right angles to those planes. As a check, the sums were repeated with lines of half as many, and with a Fourier series that is smoother from one line to the next, each time with other random shifts. That changes the given tables of Seebeck coefficients and conductivities by 5% or less, with a coefficient's size taken as at least 86 μV/K and at most 500. Any that it changes by over 5%, or doesn't give, is null, as is an axis's coefficient wherever its conductivity is. So is any mass or power factor that rests on one, or itself changes by over 10%, or whose best doping isn't settled.", "The highest power factor is sought among the dopings of 10¹⁷ to 10²¹ per cm³ that give the coefficient the carriers' own sign, and leave the Fermi level within 0.5 eV of the gap. At 300, 600 and 900 K it is still rising at one of those limits."]}, "run_times": {"this_property": ["r²SCAN+SOC single point with band energies, 4 runs (22 atoms, 40 k-points): from 26 s (bands at 5 k-points) to 1.8 min (bands at 52 k-points) on 16 vCPUs (Intel Xeon), summing to 4.0 min.", "Gaussian-process model of a hybrid's correction to the bands, 3 runs: 1 s each on 4 vCPUs (AMD EPYC), summing to 3 s.", "HSE06+SOC single point with band energies, 2 runs (22 atoms, 12 k-points, light settings): 4.8 min (bands at 18 k-points) and 4.9 min (bands at 12 k-points) on 16 vCPUs (Intel Xeon).", "r²SCAN+SOC single point with band energies, 2 runs (22 atoms, 40 k-points, bands at 91 k-points): 2.3 to 2.7 min each on 16 vCPUs (Intel Xeon).", "BoltzTraP2, band interpolation and Boltzmann transport, 3 runs (22 atoms, 34 bands): from 56 s to 79 s (both of those: 238 irreducible k-points) on 4 vCPUs (Intel Xeon), summing to 3.4 min.", "BoltzTraP2, band interpolation and search for valleys (22 atoms, 34 bands, 62 irreducible k-points): 3 s on 4 vCPUs (Intel Xeon).", "Together these used 5.2 vCPU-hours."]}}